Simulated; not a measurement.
{"formula": "K2VF6", "space_group": "C2/m", "property": "relaxed structure and formation energy", "method": {"name": "r²SCAN+U (U = 1 eV on V)", "program": "dft", "known_error": "On oxides and halides with a U in our tests, it missed measured formation enthalpies by 0.03 eV per atom and volumes by 1% on average. Its competing phases and elements may have used any of our builds. Put on one zero, their energies agreed within 0.13 meV per atom in nine of ten, but about one magnetic run in fifty ended in another state."}, "notes": ["A learned potential took the relaxation's first steps, and DFT finished it. No distortion of lower symmetry was looked for, except any that an order of spins or orbitals brings, so the crystal may be unstable against one.", "The hull is built from a list of measured and predicted phases of these elements, in the same method. Most of those were relaxed by a learned potential and then loosely by DFT, which in a few left the potential's cell as it was.", "The energies of the metals with a U, and of O₂, F₂ and Cl₂, each have a shift that is fitted to measured formation enthalpies.", "In our tests on fluorides of Cr and Co, the method favoured the metal's higher valence by about 0.2 eV per metal atom, which bears on the energy above the hull.", "A label such as F1 counts that element's sites, in the structure's order.", "The formation energy is relative to bcc K, V's fitted energy and F₂'s fitted energy.", "In our tests on five chlorides and bromides, the gap in r²SCAN with a U was up to 1.5 eV too narrow. We have tested no fluoride, whose gap may be several eV too narrow.", "r²SCAN+U can choose the wrong magnetic order, or give one to a crystal that really has none.", "A U can give moments to a compound with one d electron that really has none, as it does the metal SrVO₃, and VO₂, whose ions really pair.", "With a U, an order of the d orbitals can distort a crystal far more than it really does."], "caution": "Some of these results are doubtful; see the notes after them.", "structure": {"cell": {"a": 9.886, "b": 5.588, "c": 4.616, "beta": 90.01}, "sites": [["K", "4i", 0.3317, 0, 0.7026], ["V", "2a", 0, 0, 0], ["F", "4i", 0.1586, 0, 0.2207], ["F", "8j", 0.077, 0.2328, 0.7718]], "relaxed_in": "r²SCAN+U (U = 1 eV on V)", "before_relaxation": {"source": "a calculated one, made by putting other elements into a structure from the Materials Project or the Crystallography Open Database and relaxing it with the learned potential PET-OMat", "space_group": "P-3m1", "cell": {"a": 5.824, "c": 4.721}, "sites": [["K", "2d", "1/3", "2/3", 0.3053], ["V", "1a", 0, 0, 0], ["F", "6i", 0.1553, 0.8447, 0.7777]]}}, "values": {"formation_energy_eV_per_atom": -3.171, "energy_above_hull_meV_per_atom": 0, "band_gap_eV": 1.33, "gap_is_direct": true, "least_direct_gap_eV": 1.33, "density_g_per_cm3": 3.17, "volume_Å3_per_atom": 14.17, "magnetic_order": "ferromagnetic", "kind_of_order_is_decided_in_this_method": false, "net_moment_μB_per_formula_unit": 1.0, "dimensions_of_bonding": 3, "is_polar": false, "nearest_neighbours_Å": {"V–F": 1.84, "K–F": 2.8}, "neighbours": {"K": "12 F at 2.80 to 2.99 Å [KF₁₂ anticuboctahedron]", "V": "6 F (4 at 1.84 and 2 at 1.87 Å) [VF₆ octahedron]", "F1": "1 V at 1.87 Å and 4 K (1 at 2.81, 2 at 2.82 and 1 at 2.94 Å)", "F2": "1 V at 1.84 Å and 4 K at 2.80 to 2.99 Å"}, "shortest_distances_of_other_pairs_Å": {"K–V": 3.53, "K–K": 3.73}, "lowest_mixture_of_other_formulas": [{"formula": "KVF5", "space_group": "P2_12_12_1", "share_of_atoms": 0.778, "formation_energy_eV_per_atom": -3.134, "structure_is_by_analogy": true}, {"formula": "KF", "space_group": "Fm-3m", "share_of_atoms": 0.222, "formation_energy_eV_per_atom": -2.939, "structure_is_from": "the Materials Project"}], "energy_above_that_mixture_meV_per_atom": -80}, "notes_on_the_results": {"notes": ["The lowest orders that were compared lie within 1 meV per magnetic atom of each other, so in this method the crystal would order only below about 10 K, if at all, unless other pairs of spins couple more strongly.", "The crystal's relaxation began in space group P-3m1 with 9 atoms in the primitive cell, and didn't keep that symmetry.", "Another structure of this formula, one built by analogy with a form of Cs₂VF₆, in space group Cmcm, lies 2 meV per atom above the crystal, which counts as a tie, and has nearly the same volume.", "The magnetic order is undecided, since the lowest states are too close to rank with confidence.", "Occupations of the d shells' natural orbitals, out of 1 for each spin, with U = 1 eV on V: V, majority 0.99, 0.30, 0.28, 0.19 × 2 and minority 0.27, 0.26, 0.17, 0.16, 0.13.", "The electrons with a U may settle in several states, and this is the lowest that a search found in this cell. The orbitals with a U have less symmetry than the starting structure, and the atoms were free to follow.", "The band gap is direct, at the zone-boundary point k = (1, 0, 0). Both edges of the gap belong to the majority spin. The conduction bands are as low at the zone-boundary point k = (1, 0, −0.5), to within 0.01 eV. Here k is in the reciprocal axes of the conventional cell."]}, "run_times": {"relaxation_and_ground_state": ["r²SCAN+U single point (9 atoms, 80 k-points, spin-polarised): 14 s on 4 vCPUs (Intel Xeon).", "r²SCAN+U search for the lowest filling of the orbitals, 3 runs (9 atoms, spin-polarised, light settings): from 12 s (30 k-points) to 1.9 min (36 k-points) on 4 vCPUs (Intel Xeon), summing to 3.9 min.", "r²SCAN+U single point, 17 runs: from 8 s (9 atoms, 48 k-points, spin-polarised, light settings) to 24 s (9 atoms, 80 k-points, spin-polarised) on 4 vCPUs (Intel Xeon), summing to 4.8 min.", "r²SCAN+U single point, 2 runs (18 atoms, 40 k-points, spin-polarised, light settings): 8 to 12 s each on 16 vCPUs (Intel Xeon).", "r²SCAN+U relaxation (9 atoms, 80 k-points, spin-polarised, 6 steps): 35 s on 4 vCPUs (Intel Xeon).", "r²SCAN+U relaxation, 5 runs (spin-polarised): from 13 s (9 atoms, 80 k-points, 6 steps) to 56 s (9 atoms, 72 k-points, 22 steps) on 16 vCPUs (Intel Xeon), summing to 2.0 min.", "r²SCAN+U single point with band energies, 2 runs (9 atoms, 320 k-points, spin-polarised): 11 s (bands at 25 k-points) and 21 s (bands at 139 k-points) on 16 vCPUs (Intel Xeon).", "Together these used 83 vCPU-minutes."]}}